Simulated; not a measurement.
{"formula": "Tl2AcSbTe4", "space_group": "P2/m", "property": "band gap", "method": {"name": "HSE06, without phonons or spin–orbit coupling, but for the values that name the coupling", "program": "dft", "known_error": "In our tests on 27 semiconductors to which it gave under 1 eV, HSE06 missed the measured gap by 0.2 eV on average."}, "notes": ["The change that spin–orbit coupling makes to the gap is from HSE06 made self-consistent with it.", "The gap with the coupling is the one to compare with measurement.", "In our tests on 16 gaps under 4 eV, HSE06 with the coupling was 0.2 eV narrower than measured on average, and it can be 1 eV narrower in an ionic crystal.", "Coordinates of k are in the reciprocal axes of the conventional cell."], "structure": {"cell": {"a": 8.042, "b": 4.609, "c": 8.371, "beta": 108.44}, "sites": [["Tl", "1a", 0, 0, 0], ["Tl", "1e", 0.5, 0.5, 0], ["Ac", "1f", 0, 0.5, 0.5], ["Sb", "1g", 0.5, 0, 0.5], ["Te", "2m", 0.2594, 0, 0.7295], ["Te", "2n", 0.2759, 0.5, 0.2796]], "relaxed_in": "r²SCAN+rVV10", "starting_structure": "a calculated one from the Alexandria database"}, "values": {"band_gap_eV": 0.45, "gap_type": "indirect", "valence_top_at": "zone-boundary point k = (0, 0, 0.5)", "conduction_bottom_at": "Γ", "least_direct_gap_eV": 1.15, "least_direct_gap_at": "Γ", "band_gap_with_spin_orbit_eV": 0.07, "least_direct_gap_with_spin_orbit_eV": 0.8}, "ground_state": {"method": "r²SCAN+rVV10", "program": "dft", "energy_above_hull_meV_per_atom": 56, "band_gap_eV": 0.28, "band_gap_with_spin_orbit_eV": 0.0, "magnetic_order": "none"}, "run_times": {"this_property": ["HSE06 single point with band energies (8 atoms, 54 k-points, bands at 8 k-points): 35 s on 32 vCPUs (Intel Xeon).", "HSE06 single point with band energies (8 atoms, 12 k-points, bands at 1 k-point): 12 s on 16 vCPUs (Intel Xeon).", "HSE06+SOC single point with band energies (8 atoms, 12 k-points, bands at 1 k-point): 2.9 min on 32 vCPUs (Intel Xeon).", "Together these used 1.9 vCPU-hours."]}}